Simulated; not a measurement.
{"formula": "MnCuAl", "space_group": "P4/nmm", "property": "optical response and colour of a metal", "method": {"name": "r²SCAN", "program": "dft", "known_error": "In our tests on 21 metals, its reflectance near 633 nm missed the measured one by 4 percentage points in the median, but by 19 to 28 in copper, TiN and AuAl₂, and in an earlier test by 38 in VN."}, "notes": ["The spectrum is that of independent particles, without local fields or spin–orbit coupling. The free electrons' damping isn't calculated, but taken as 0.1 eV. The transitions between bands are smeared by 0.1 eV, and their lifetimes, which would smooth peaks and dips, are left out.", "A reflectance is a flat surface's at normal incidence, and the colour is that of its mirror reflection in daylight. They and ε are means over polarisations. The film is free-standing and has that mean ε, and the sunlight is AM1.5G. The sphere is far smaller than the wavelength, and a value for a range is a mean over photon energy. The dip is the lowest clear local minimum from 390 to 750 nm, and its place is only rough.", "r²SCAN puts the filled d bands of Cu too high, so any transitions from them begin too low, in a true metal by some tenths of an eV. These are the figures of the magnetic order that is given, and can change much with that order. The plasma energy and colour can be far off if the moments are false.", "The lowest plasmon is taken as the first energy at which ε₁ rises through zero with an ε₂ under 2, or under 5 if that zero is sharp. The strongest peak of energy loss can lie far higher. Over 8 eV ε₁ often grazes zero, so the plasmon can be many eV wide, and another zero could have counted. Its energy hasn't been tested against measurement.", "The remaining notes are on the crystal's structure and ground state.", "r²SCAN can give a metal moments that are too large, or that the real one lacks, and can choose the wrong order.", "r²SCAN's large moments on Mn made several metals' volumes over 5% too large in our tests."], "values": {"unscreened_plasma_energy_of_free_electrons_eV": 4.46, "least_unscreened_plasma_energy_over_polarisations_eV": 3.42, "polarisation_of_plasmon_and_onset": "across c", "lowest_plasmon_eV": 16.16, "interband_onset_eV": null, "reflectance_percent": {"450 nm": 49, "550 nm": 56, "633 nm": 58, "650 nm": 56}, "permittivity_at_633_nm": {"ε1": -0.6, "ε2": 26}, "dip_in_reflectance": {"wavelength_nm": 740, "reflectance_percent": 54}, "interband_ε2": {"0.5 eV": 70, "0.75 eV": 46, "1 eV": 31, "1.25 eV": 21, "1.5 eV": 21, "2 eV": 26, "3 eV": 13, "5 eV": 9.6}, "plasmonic_quality_−ε1/ε2_at_633_nm": 0.02, "colour_CIELAB": {"L*": 80, "a*": 0, "b*": 7, "C*": 7}, "sunlight_absorbed_by_an_opaque_piece_percent": 40, "daylight_through_a_10_nm_film_percent": 23, "width_of_hyperbolic_range_eV": 0.0, "absorption_of_a_small_sphere_in_water_um2_per_um3": {"400 to 700 nm": 16, "700 to 1350 nm": 5.9}, "mean_interband_ε2_from_800_to_2500_nm": 35}, "structure": {"origin_choice": 2, "cell": {"a": 2.927, "c": 9.182}, "sites": [["Mn", "2c", 0.25, 0.25, 0.0846], ["Cu", "2c", 0.25, 0.25, 0.4246], ["Al", "2c", 0.25, 0.25, 0.735]], "relaxed_in": "r²SCAN", "starting_structure": "a calculated one from the Alexandria database"}, "ground_state": {"method": "r²SCAN", "program": "dft", "energy_above_hull_meV_per_atom": 68, "magnetic_order": "antiferromagnetic"}, "notes_on_the_results": {"notes": ["The free electrons' plasma energy is 4.46 eV (4.9 across c and 3.4 along c). The plasmon is given for light polarised across c, where the crystal conducts best. That polarisation's ε₁ first rises through zero at 1.35 eV, but with an ε₂ of 22 that is too damped to count as a plasmon. The lowest zero that is sharp, or has little loss, is the plasmon at 16.16 eV.", "For light polarised across c, the ε₂ of the transitions between bands is already over 1 at 0.3 eV, the lowest energy that is looked at, so no onset is given. A clear window, in which it stays under 1 just above the plasmon, is looked for only where the plasmon lies under 5 eV.", "At 633 nm, depending on the polarisation, it reflects 60% across c and 55% along c, a contrast of 5 points.", "The absorption of a small sphere of it in water has no strong, clear peak between 0.5 and 5 eV, but rises to 55 μm² per μm³ by 5 eV. The sphere's plasmon needs ε₁ near −3.5 and a small ε₂.", "From 2.79 eV to 3.81 eV, ε₁ is negative for one polarisation and positive for another, and that is the widest of several such stretches. But to count as hyperbolic it has to be larger in size than ε₂ in both, and no such range is 0.05 eV wide. Within that stretch it comes nearest at 3.69 eV, where ε is −1.7 + 12i across c and 2.4 + 16i along c."]}, "run_times": {"this_property": ["r²SCAN single point with independent-particle optics (12 atoms, 648 k-points, 146 bands, k·p interpolation between the k-points, spin-polarised): 98 s on 16 vCPUs (AMD EPYC)."]}}